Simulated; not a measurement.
{"formula": "CoAl2", "space_group": "Fd-3m", "property": "Bader charges", "method": {"name": "r²SCAN, with Bader's analysis of the density", "program": "our DFT code", "known_error": "In our tests on over 100 crystals, our DFT code's and VASP's mean charges of an element differed by 0.01 e in the median, and by about 0.3 e at most, in perchlorates, where our DFT code's match a calculation with all the electrons."}, "notes": ["Sites are numbered by element in the order of the structure's list, and are given only where an element's atoms differ by 0.05 e or more.", "A Bader charge is not an oxidation state: in a salt it's usually smaller, and in an alloy it also counts how the atoms share the space.", "Our own script averages the atoms' charges, and gives any maximum of the density on a bond between two like atoms of a non-metal or metalloid to those atoms.", "Electrons between the atoms, as in an electride, count as an atom's unless the density has a maximum there.", "The remaining notes are on the crystal's structure and ground state.", "r²SCAN puts the magnetic metals Cr, Fe and Co too low in energy beside many of their compounds, so one that has been made can seem unstable, most of all where that element is among its competing phases."], "values": {"mean_charges_e": {"Co": -3.34, "Al": 1.67}, "charges_of_unlike_sites_e": {"Al1": 1.8, "Al2": 1.62}, "mean_basin_volumes_Å3": {"Co": 24.3, "Al": 7.4}}, "structure": {"origin_choice": 2, "cell": {"a": 10.777}, "sites": [["Co", "32e", 0.2185, 0.2185, 0.2185], ["Al", "16c", 0, 0, 0], ["Al", "48f", 0.4257, 0.125, 0.125]], "relaxed_in": "r²SCAN", "starting_structure": "a calculated one from the Alexandria database"}, "ground_state": {"method": "r²SCAN", "program": "our DFT code", "energy_above_hull_meV_per_atom": 45, "magnetic_order": "none"}, "run_times": {"this_property": ["Our DFT code, r²SCAN single point with Bader charges (24 atoms, 7×7×7 k-mesh): 1.7 min on 4 vCPUs (AMD EPYC)."]}}